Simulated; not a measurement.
{"formula": "Tl2ZrS3", "space_group": "P2_1/m", "property": "infrared spectrum", "method": {"name": "r²SCAN+rVV10, from the harmonic vibrations at Γ and the Born charges, with the response to a field in r²SCAN", "program": "dft", "known_error": "In our tests of r²SCAN on 200 measured infrared and Raman lines of 41 crystals, half of the frequencies were within 1.6% and nine in ten within 7%, soft ones worst, but no intensity was compared with a measurement."}, "notes": ["By symmetry, the optical modes are 12Ag + 6Bg, seen in Raman spectra alone; and 5Au + 10Bu, seen in infrared spectra alone.", "Only a few kinds of bond are examined in naming a mode's motion, so it may also stretch others.", "The lines are at their harmonic, transverse frequencies. Stability away from Γ wasn't calculated. Intensities are areas, averaged over directions and for a mole of the formula as it's written. A relative one has the largest as 100, and is null where symmetry forbids the line. Brackets give the direction of the field that is absorbed. Only the main shares of the kinetic energy are given.", "The values leave out spin–orbit coupling.", "The remaining notes are on the crystal's structure and ground state.", "Without spin–orbit coupling, a narrow gap in r²SCAN+rVV10 of a compound of Sb, Te, Hg or Tl can be too wide as well as too narrow."], "values": {"infrared_active_lines": 15, "strongest_line_cm-1": 153, "its_intensity_km_per_mol": 1372, "total_intensity_km_per_mol": 3706, "highest_polar_longitudinal_frequency_cm-1": 345, "lines": [{"frequency_cm-1": 32, "symmetry": "Bg", "relative_intensity": null, "raman_active": true, "kinetic_energy": "Tl 97%"}, {"frequency_cm-1": 34, "symmetry": "Ag", "relative_intensity": null, "raman_active": true, "kinetic_energy": "Tl 97%"}, {"frequency_cm-1": 39, "symmetry": "Bu (⊥ b)", "relative_intensity": 0, "raman_active": false, "kinetic_energy": "Tl 90%"}, {"frequency_cm-1": 40, "symmetry": "Au (∥ b)", "relative_intensity": 0, "raman_active": false, "kinetic_energy": "Tl 100%"}, {"frequency_cm-1": 41, "symmetry": "Bg", "relative_intensity": null, "raman_active": true, "kinetic_energy": "Tl 100%"}, {"frequency_cm-1": 42, "symmetry": "Ag", "relative_intensity": null, "raman_active": true, "kinetic_energy": "Tl 93%"}, {"frequency_cm-1": 48, "symmetry": "Bu (⊥ b)", "relative_intensity": 1, "raman_active": false, "kinetic_energy": "Tl 75%, Zr 16%"}, {"frequency_cm-1": 49, "symmetry": "Ag", "relative_intensity": null, "raman_active": true, "kinetic_energy": "Tl 96%"}, {"frequency_cm-1": 52, "symmetry": "Ag", "relative_intensity": null, "raman_active": true, "kinetic_energy": "Tl 91%"}, {"frequency_cm-1": 53, "symmetry": "Au (∥ b)", "relative_intensity": 0, "raman_active": false, "kinetic_energy": "Zr 49%, Tl 29%, S 22%"}, {"frequency_cm-1": 72, "symmetry": "Bu (⊥ b)", "relative_intensity": 17, "raman_active": false, "kinetic_energy": "Tl 40%, S 35%, Zr 25%"}, {"frequency_cm-1": 73, "symmetry": "Bg", "relative_intensity": null, "raman_active": true, "kinetic_energy": "Zr 85%"}, {"frequency_cm-1": 86, "symmetry": "Bu (⊥ b)", "relative_intensity": 11, "raman_active": false, "kinetic_energy": "Tl 53%, S 28%, Zr 19%"}, {"frequency_cm-1": 97, "symmetry": "Ag", "relative_intensity": null, "raman_active": true, "kinetic_energy": "Zr 55%, S 33%"}, {"frequency_cm-1": 132, "symmetry": "Ag", "relative_intensity": null, "raman_active": true, "kinetic_energy": "Zr 62%, S 34%"}, {"frequency_cm-1": 153, "symmetry": "Au (∥ b)", "relative_intensity": 100, "raman_active": false, "kinetic_energy": "S 68%, Zr 31%", "motion": "stretches Zr–S"}, {"frequency_cm-1": 161, "symmetry": "Ag", "relative_intensity": null, "raman_active": true, "kinetic_energy": "S 92%"}, {"frequency_cm-1": 164, "symmetry": "Bg", "relative_intensity": null, "raman_active": true, "kinetic_energy": "S 95%"}, {"frequency_cm-1": 171, "symmetry": "Bu (⊥ b)", "relative_intensity": 8, "raman_active": false, "kinetic_energy": "S 96%"}, {"frequency_cm-1": 171, "symmetry": "Au (∥ b)", "relative_intensity": 9, "raman_active": false, "kinetic_energy": "S 95%"}, {"frequency_cm-1": 187, "symmetry": "Bg", "relative_intensity": null, "raman_active": true, "kinetic_energy": "S 87%", "motion": "stretches Zr–S"}, {"frequency_cm-1": 199, "symmetry": "Ag", "relative_intensity": null, "raman_active": true, "kinetic_energy": "S 93%"}, {"frequency_cm-1": 200, "symmetry": "Bu (⊥ b)", "relative_intensity": 33, "raman_active": false, "kinetic_energy": "S 78%, Zr 21%"}, {"frequency_cm-1": 229, "symmetry": "Au (∥ b)", "relative_intensity": 3, "raman_active": false, "kinetic_energy": "S 99%", "motion": "stretches Zr–S"}, {"frequency_cm-1": 235, "symmetry": "Bg", "relative_intensity": null, "raman_active": true, "kinetic_energy": "S 100%", "motion": "stretches Zr–S"}, {"frequency_cm-1": 237, "symmetry": "Bu (⊥ b)", "relative_intensity": 22, "raman_active": false, "kinetic_energy": "S 81%, Zr 19%", "motion": "stretches Zr–S"}, {"frequency_cm-1": 255, "symmetry": "Ag", "relative_intensity": null, "raman_active": true, "kinetic_energy": "S 92%", "motion": "stretches Zr–S"}, {"frequency_cm-1": 271, "symmetry": "Bu (⊥ b)", "relative_intensity": 29, "raman_active": false, "kinetic_energy": "S 74%, Zr 25%", "motion": "stretches Zr–S"}, {"frequency_cm-1": 274, "symmetry": "Ag", "relative_intensity": null, "raman_active": true, "kinetic_energy": "S 76%, Zr 24%", "motion": "stretches Zr–S"}, {"frequency_cm-1": 280, "symmetry": "Ag", "relative_intensity": null, "raman_active": true, "kinetic_energy": "S 83%, Zr 17%", "motion": "stretches Zr–S"}, {"frequency_cm-1": 292, "symmetry": "Bu (⊥ b)", "relative_intensity": 32, "raman_active": false, "kinetic_energy": "S 68%, Zr 32%", "motion": "stretches Zr–S"}, {"frequency_cm-1": 324, "symmetry": "Ag", "relative_intensity": null, "raman_active": true, "kinetic_energy": "S 88%", "motion": "stretches Zr–S"}, {"frequency_cm-1": 324, "symmetry": "Bu (⊥ b)", "relative_intensity": 5, "raman_active": false, "kinetic_energy": "S 96%", "motion": "stretches Zr–S"}]}, "structure": {"cell": {"a": 7.897, "b": 3.77, "c": 10.273, "beta": 97.35}, "sites": [["Tl", "2e", 0.0628, 0.25, 0.1609], ["Tl", "2e", 0.7508, 0.25, 0.5032], ["Zr", "2e", 0.4118, 0.25, 0.8353], ["S", "2e", 0.1358, 0.25, 0.6916], ["S", "2e", 0.456, 0.25, 0.2873], ["S", "2e", 0.6896, 0.25, 0.0154]], "relaxed_in": "r²SCAN+rVV10", "starting_structure": "a measured one from the Crystallography Open Database"}, "ground_state": {"method": "r²SCAN+rVV10", "program": "dft", "energy_above_hull_meV_per_atom": 0, "magnetic_order": "none"}, "notes_on_the_results": {"notes": ["The Born charges, as means over directions and each element's atoms, are 2.14 for Tl, 4.94 for Zr and −3.07 for S. A line's dipole needn't follow from the mean Born charges, since their principal values run from 1.44 to 3.68 for Tl, from 3.08 to 6.70 for Zr and from −4.03 to −2.05 for S."]}, "run_times": {"this_property": ["r²SCAN+rVV10 finite-difference Γ-point phonons with their ground state (12 atoms, 72 k-points): 78 s on 16 vCPUs (AMD EPYC).", "r²SCAN DFPT permittivity and Born charges with their ground state (12 atoms, 72 k-points, further k-points of its own for the field's response): 56 s on 16 vCPUs (AMD EPYC).", "Together these used 36 vCPU-minutes."]}}